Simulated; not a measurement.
{"formula": "MgIn3Ga4", "space_group": "C2/m", "property": "optical response and colour of a metal", "method": {"name": "r²SCAN", "program": "dft", "known_error": "In our tests on 21 metals, its reflectance near 633 nm missed the measured one by 4 percentage points in the median, but by 19 to 28 in copper, TiN and AuAl₂, and in an earlier test by 38 in VN."}, "notes": ["The spectrum is that of independent particles, without local fields or spin–orbit coupling. The free electrons' damping isn't calculated, but taken as 0.1 eV. The transitions between bands are smeared by 0.1 eV, and their lifetimes, which would smooth peaks and dips, are left out.", "A reflectance is a flat surface's at normal incidence, and the colour is that of its mirror reflection in daylight. They and ε are means over polarisations. The film is free-standing and has that mean ε, and the sunlight is AM1.5G. The sphere is far smaller than the wavelength, and a value for a range is a mean over photon energy.", "The lowest plasmon is taken as the first energy at which ε₁ rises through zero with an ε₂ under 2, or under 5 if that zero is sharp. The strongest peak of energy loss can lie far higher. Over 8 eV ε₁ often grazes zero, so the plasmon can be many eV wide, and another zero could have counted. Its energy hasn't been tested against measurement."], "structure": {"cell": {"a": 21.342, "b": 3.069, "c": 5.66, "beta": 108}, "sites": [["Mg", "2a", 0, 0, 0], ["In", "2d", 0, 0.5, 0.5], ["In", "4i", 0.3422, 0, 0.1967], ["Ga", "4i", 0.2158, 0, 0.2881], ["Ga", "4i", 0.3892, 0, 0.7323]], "relaxed_in": "r²SCAN", "starting_structure": "a calculated one from the Alexandria database"}, "values": {"unscreened_plasma_energy_of_free_electrons_eV": 7.62, "least_unscreened_plasma_energy_over_polarisations_eV": 7.04, "polarisation_of_plasmon_and_onset": "in the direction in which the crystal conducts best", "lowest_plasmon_eV": 12.28, "interband_onset_eV": null, "reflectance_percent": {"450 nm": 86, "550 nm": 86, "633 nm": 84, "650 nm": 84}, "permittivity_at_633_nm": {"ε1": -39, "ε2": 27}, "interband_ε2": {"0.5 eV": 161, "0.75 eV": 112, "1 eV": 85, "1.25 eV": 55, "1.5 eV": 39, "2 eV": 25, "3 eV": 6.6, "5 eV": 1.6}, "plasmonic_quality_−ε1/ε2_at_633_nm": 1.4, "colour_CIELAB": {"L*": 94, "a*": 0, "b*": -1, "C*": 1}, "sunlight_absorbed_by_an_opaque_piece_percent": 14, "daylight_through_a_10_nm_film_percent": 11, "width_of_hyperbolic_range_eV": 0.0, "absorption_of_a_small_sphere_in_water_um2_per_um3": {"400 to 700 nm": 4.7, "700 to 1350 nm": 1.4}, "mean_interband_ε2_from_800_to_2500_nm": 84}, "ground_state": {"method": "r²SCAN", "program": "dft", "energy_above_hull_meV_per_atom": 105, "magnetic_order": "none"}, "notes_on_the_results": {"notes": ["The free electrons' plasma energy is 7.62 eV (8.0 along b, 7.8 at 11° from c and 7.0 at 29° from a). The plasmon is given for light polarised in the direction in which the crystal conducts best. With the transitions between bands, the lowest plasmon lies at 12.28 eV, where that polarisation's ε₁ rises through zero and ε₂, with the free electrons' part, is 0.12.", "For light polarised in the direction in which the crystal conducts best, the ε₂ of the transitions between bands is already over 1 at 0.3 eV, the lowest energy that is looked at, so no onset is given. A clear window, in which it stays under 1 just above the plasmon, is looked for only where the plasmon lies under 5 eV.", "The absorption of a small sphere of it in water has no strong, clear peak between 0.5 and 5 eV, but rises to 77 μm² per μm³ by 5 eV. The sphere's plasmon needs ε₁ near −3.5 and a small ε₂."]}, "run_times": {"this_property": ["r²SCAN single point with independent-particle optics (8 atoms, 405 k-points, 104 bands, k·p interpolation between the k-points): 92 s on 4 vCPUs (Intel Xeon)."]}}